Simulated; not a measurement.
{"property": "hyperfine couplings of a paramagnetic defect, as ESR and ENDOR would see them", "host": "bixbyite Y₂O₃", "formula": "Y2O3", "defect": "Hf on a site of Y next to an interstitial H", "symbol": "Hf_Y–H_i", "charge": 1, "spin_S": "1/2", "lies_on": "site 1 of Y's 2 kinds (6 O at a mean 2.28 Å in the crystal)", "method": "Every coupling is calculated by DFT, and not measured, in the plane-wave PAW program VASP 6.6.1 (a patched build), with the tensors as in Szász, Hornos, Marsman and Gali (Phys. Rev. B 88, 075202). Each is under its method's name: the screened hybrid HSE06; DD-PBE0, an unscreened hybrid with a share of 1/ε∞ = 0.267 of exact exchange (with ε∞ from r²SCAN in our DFT code); the meta-GGA r²SCAN; or the GGA PBEsol. With less exact exchange a trapped carrier tends to spread further. The cell has 160 sites, on r²SCAN's lattice from our DFT code, with the Γ point alone, a cutoff of 400 eV and the PAW files H, Hf_sv, O and Y_sv. The starting structure and the spin came from an earlier search over sites, shapes and spins, in r²SCAN and HSE06 in our DFT code. HSE06 relaxed it at that spin, aiming at forces under 0.05 eV/Å. Each method was then made self-consistent at that one structure and spin, from HSE06's orbitals. The contact term includes VASP's perturbative term for the core's polarisation at O, which VASP finds with a GGA's potential in every method. It leaves out the frozen core's polarisation at Hf and Y. No quadrupole coupling is given for Hf, as the field gradient there depends too much on the PAW file or on spin–orbit coupling. The calculation is scalar-relativistic, with no spin–orbit coupling, and so has no g shift and no orbital term. It has no vibrations either. Nuclear spins, moments and abundances are from EasySpin's table, after Stone (IAEA INDC(NDS)-0658 and 0650).", "lab_check": "For nuclei other than transition-metal guests' own, the method passed its check against 73 measured couplings of 45 centres: HSE06's median error in a coupling's size was 7%, with 65 within 30%. DD-PBE0's was 7%, r²SCAN's 10% and PBEsol's 19%. HSE06's median error in 16 measured quadrupole couplings' sizes was 8%, and 58 of 71 centres had the point group of their source's model. Signs weren't checked, and many of the measured values were read from abstracts or from others' tables. Another 8 measured centres have no finished calculation.", "known_error": "In tests in HSE06 on a few centres, the largest coupling of the atom with the most spin changed by up to 7% in a cell twice as large (5 centres, in SiC, AlN, Si₃N₄ and HfO₂), by up to 3% with a higher cutoff and finer grids (9 centres), and by under 1% when relaxed further (10). In the first two of those tests, weaker couplings changed by up to 11% and 6%. All of those were at the Γ point. For five more centres in smaller cells of InGaZnO₄, In₂O₃ and ZnO, three of them at a mean-value point, the higher cutoff and finer grids changed none by over 4%. In narrower gaps the spin reaches further, and the errors are larger: for Se⁺ in Si, in PBEsol, 512 sites on a mesh changed the nearest Si's coupling by about 20%, and a weaker one by over a factor of two. Each PAW file was tested on a few small radicals or free ions, against all-electron X2C in PySCF in the same functional, with the coupling's operator by our own code. Each isotope below has VASP's error in a for the worst test with s-like spin, and for the worst with pure p or d spin, whose a comes from polarisation alone, where there was such a test. Those errors are percentages of the all-electron HSE06 value, and a positive one lies on the side away from zero. With p or d spin, much of r²SCAN's and PBEsol's difference from HSE06 in a is this error in the core's treatment, so b and the atoms' spins compare the functionals more fairly. The field gradients weren't tested in that way. Quadrupole couplings of B, Zn, Ga, Ge and In may be somewhat off. Searching 61 defects again, with three times the random moves, found a lower state at 7 of their 183 stable charges (4%).", "definitions": "Couplings are for H = S·A·I, with the state's whole spin S, and include the sign of the isotope's magnetic moment. The isotropic part a is the contact term. The axial part b is half of the dipolar principal value of largest size, so an axial tensor has a + 2b along its axis and a − b across it. At g = 2, 28.0 MHz splits a line by 1 mT. Vzz is the electric field gradient's principal value of largest size, and η is |Vxx − Vyy|/|Vzz|. In the methods other than HSE06, b and Vzz are from the principal values whose axes lie nearest to HSE06's. An atom's spin is the net spin, in electrons, of all the space that is nearer to it than to any other atom, so a vacancy's is shared among its neighbours. The parts by angular momentum are those within its PAW sphere, which misses much of a diffuse orbital and can take in some of a neighbour's. Places are in Å from the defect's middle. They and the axes are in the Cartesian frame of the primitive cell below. A small v is a vacancy.", "notes": ["In the search this charge was never the lowest, at any Fermi level in the gap, so it would be seen only out of equilibrium, as after light or irradiation."], "structure_in_HSE06": {"in_words": "One Hf lies on a 6-fold site of Y, with 6 O at 2.11 to 2.12 Å. One H lies between the sites, with 6 O at 2.38 to 2.59 Å and 4 Y at 2.41 to 2.49 Å. Those two atoms are 4.42 Å apart.", "atoms_as_element_x_y_z_spin": ["Hf 0.74 -0.73 -1.95 0.00", "H -0.74 0.73 1.95 0.62", "O -0.58 0.17 -0.58 0.04", "O 2.06 -1.64 -3.34 0.00", "O 2.13 0.59 -1.03 0.00", "O -0.65 -2.04 -2.86 0.00", "O 1.65 -2.12 -0.63 0.00", "O -0.17 0.67 -3.26 0.00", "O -3.09 0.65 2.33 0.09", "Y -1.91 2.28 3.37 0.00", "O -0.29 3.10 1.98 0.08", "Y -2.26 -0.75 0.71 0.00", "Y 0.72 1.91 0.35 0.00", "O -0.75 0.66 4.42 0.05", "Y 0.72 -0.71 3.35 0.00", "O -0.65 -1.79 1.88 0.05", "O 1.81 0.77 1.94 0.04"]}, "spin_on_all_atoms_by_element": {"HSE06": {"H": 0.62, "Hf": 0.0, "O": 0.38, "Y": 0.0}, "DD-PBE0": {"H": 0.63, "Hf": 0.0, "O": 0.37, "Y": 0.0}, "r²SCAN": {"H": 0.58, "Hf": 0.0, "O": 0.42, "Y": 0.0}, "PBEsol": {"H": 0.52, "Hf": 0.0, "O": 0.46, "Y": 0.02}}, "isotopes": {"¹H": {"I": "1/2", "γ/2π_MHz/T": 42.577, "natural_abundance_percent": 99.9885, "tests_on_radicals": {"with s-like spin": {"all_electron_a_in_HSE06_MHz": 1440, "VASP's_error_percent": {"HSE06": 0, "r²SCAN": 1, "PBEsol": 0}}}}, "¹⁷⁷Hf": {"I": "7/2", "γ/2π_MHz/T": 1.728, "Q_barn": 3.37, "natural_abundance_percent": 18.6, "tests_on_radicals": {"with pure d spin": "none", "with s-like spin": {"all_electron_a_in_HSE06_MHz": 511, "VASP's_error_percent": {"HSE06": 10, "r²SCAN": 10, "PBEsol": 12}}, "VASP's_error_in_b_in_HSE06_percent": -7}}, "¹⁷O": {"I": "5/2", "γ/2π_MHz/T": -5.774, "Q_barn": -0.0256, "natural_abundance_percent": 0.038, "tests_on_radicals": {"with s-like spin": {"all_electron_a_in_HSE06_MHz": -275, "VASP's_error_percent": {"HSE06": 3, "r²SCAN": 15, "PBEsol": 6}}, "with pure p spin": {"all_electron_a_in_HSE06_MHz": -58.8, "VASP's_error_percent": {"HSE06": 5, "r²SCAN": 69, "PBEsol": 19}}, "VASP's_error_in_b_in_HSE06_percent": 2}}, "⁸⁹Y": {"I": "1/2", "γ/2π_MHz/T": -2.095, "natural_abundance_percent": 100.0, "tests_on_radicals": {"with pure d spin": "none", "with s-like spin": {"all_electron_a_in_HSE06_MHz": -782, "VASP's_error_percent": {"HSE06": 3, "r²SCAN": 4, "PBEsol": 3}}, "VASP's_error_in_b_in_HSE06_percent": 8}}}, "about_the_shells": "No symmetry was imposed on the runs. The approximate point group has those of the crystal's operations that keep the nearby atoms within 0.07 Å (0.2 Å in a flexible network, if its bonds match), and the main spins and their couplings within 15%, in HSE06 or on a mesh if one was run. Spins and tensors are averaged over it, since the supercell and its k-point often have less symmetry than the defect. Where they split like nuclei by more than that, the group found is too low. A shell is the nuclei of one element that lie about as far from the defect's middle and whose principal values match within about 5% of the largest, by symmetry or by chance. Its values are their mean, and its place, neighbours and axis are those of one of them. Only the defect's own atoms, those with the most spin and the most strongly coupled are given, and none that lies nearly as close to the defect's image in the next cell. The values are for one frozen structure, whose spin can be gathered on fewer atoms than ESR finds. A real centre that hops or tunnels between like distortions shows their average, and one on another of the host's sites may differ.", "approximate_point_group": "C1", "shells": [{"nucleus": "¹H", "count": 1, "role": "the defect's own and the one with the most spin in HSE06", "place_Å": "-0.74 0.73 1.95", "neighbours": "6 O at 2.38 to 2.59 Å and 4 Y at 2.41 to 2.49 Å", "spin_on_each_atom": {"HSE06": 0.624, "DD-PBE0": 0.631, "r²SCAN": 0.581, "PBEsol": 0.52}, "spin_in_its_sphere_in_HSE06": {"s": 0.301}, "isotropic_a_MHz": {"HSE06": 1124, "DD-PBE0": 1138, "r²SCAN": 1091, "PBEsol": 900}, "axial_b_MHz": {"HSE06": 1.09, "DD-PBE0": 1.09, "r²SCAN": 1.08, "PBEsol": 0.85}, "principal_values_in_HSE06_MHz": [1126, 1124, 1122]}, {"nucleus": "¹⁷⁷Hf", "count": 1, "role": "the defect's own", "place_Å": "0.74 -0.73 -1.95", "from_the_nearest_atom_with_the_most_spin_Å": 4.42, "neighbours": "6 O at 2.11 to 2.12 Å", "spin_on_each_atom": {"HSE06": 0.001, "DD-PBE0": 0.001, "r²SCAN": 0.001, "PBEsol": 0.002}, "isotropic_a_MHz": {"HSE06": 5.19, "DD-PBE0": 5.16, "r²SCAN": 6.01, "PBEsol": 7.16}, "axial_b_MHz": {"HSE06": 0.58, "DD-PBE0": 0.56, "r²SCAN": 0.64, "PBEsol": 0.76}, "principal_values_in_HSE06_MHz": [6.34, 4.63, 4.6], "axis_of_b_in_HSE06": "-0.65 0.38 0.66"}, {"nucleus": "¹⁷O", "count": 1, "place_Å": "-3.09 0.65 2.33", "from_the_nearest_atom_with_the_most_spin_Å": 2.38, "neighbours": "4 Y at 2.27 to 2.33 Å and 1 H at 2.38 Å", "spin_on_each_atom": {"HSE06": 0.089, "DD-PBE0": 0.088, "r²SCAN": 0.097, "PBEsol": 0.1}, "spin_in_its_sphere_in_HSE06": {"s": 0.003, "p": 0.08}, "isotropic_a_MHz": {"HSE06": -23.1, "DD-PBE0": -23.4, "r²SCAN": -26.9, "PBEsol": -16.8}, "core's_part_of_a_in_HSE06_MHz": 13.0, "axial_b_MHz": {"HSE06": -15.3, "DD-PBE0": -15.2, "r²SCAN": -16.4, "PBEsol": -15.7}, "principal_values_in_HSE06_MHz": [-53.7, -7.88, -7.74], "axis_of_b_in_HSE06": "0.97 0.08 -0.21", "quadrupole_coupling_eQVzz/h_MHz": {"HSE06": -1.37, "DD-PBE0": -1.36, "r²SCAN": -1.42, "PBEsol": -1.36}, "η_in_HSE06": 0.58}, {"nucleus": "¹⁷O", "count": 1, "place_Å": "-0.29 3.10 1.98", "from_the_nearest_atom_with_the_most_spin_Å": 2.42, "neighbours": "4 Y at 2.26 to 2.33 Å and 1 H at 2.42 Å", "spin_on_each_atom": {"HSE06": 0.08, "DD-PBE0": 0.079, "r²SCAN": 0.087, "PBEsol": 0.091}, "spin_in_its_sphere_in_HSE06": {"s": 0.003, "p": 0.072}, "isotropic_a_MHz": {"HSE06": -20.9, "DD-PBE0": -21.1, "r²SCAN": -24.3, "PBEsol": -15.3}, "core's_part_of_a_in_HSE06_MHz": 11.7, "axial_b_MHz": {"HSE06": -13.8, "DD-PBE0": -13.7, "r²SCAN": -14.7, "PBEsol": -14.3}, "principal_values_in_HSE06_MHz": [-48.4, -7.15, -7.01], "axis_of_b_in_HSE06": "0.24 0.97 0.05", "quadrupole_coupling_eQVzz/h_MHz": {"HSE06": -1.26, "DD-PBE0": -1.26, "r²SCAN": -1.33, "PBEsol": -1.28}, "η_in_HSE06": 0.54}, {"nucleus": "¹⁷O", "count": 1, "place_Å": "-0.75 0.66 4.42", "from_the_nearest_atom_with_the_most_spin_Å": 2.48, "neighbours": "4 Y at 2.26 to 2.33 Å and 1 H at 2.48 Å", "spin_on_each_atom": {"HSE06": 0.053, "DD-PBE0": 0.053, "r²SCAN": 0.058, "PBEsol": 0.063}, "spin_in_its_sphere_in_HSE06": {"s": 0.002, "p": 0.049}, "isotropic_a_MHz": {"HSE06": -14.0, "DD-PBE0": -14.2, "r²SCAN": -16.2, "PBEsol": -10.4}, "core's_part_of_a_in_HSE06_MHz": 7.89, "axial_b_MHz": {"HSE06": -9.46, "DD-PBE0": -9.39, "r²SCAN": -10.1, "PBEsol": -10.0}, "principal_values_in_HSE06_MHz": [-32.9, -4.59, -4.48], "axis_of_b_in_HSE06": "-0.02 0.00 1.00", "quadrupole_coupling_eQVzz/h_MHz": {"HSE06": -1.13, "DD-PBE0": -1.12, "r²SCAN": -1.17, "PBEsol": -1.16}, "η_in_HSE06": 0.46}, {"nucleus": "¹⁷O", "count": 1, "place_Å": "-0.65 -1.79 1.88", "from_the_nearest_atom_with_the_most_spin_Å": 2.52, "neighbours": "4 Y at 2.24 to 2.33 Å and 1 H at 2.52 Å", "spin_on_each_atom": {"HSE06": 0.049, "DD-PBE0": 0.049, "r²SCAN": 0.053, "PBEsol": 0.058}, "spin_in_its_sphere_in_HSE06": {"s": 0.002, "p": 0.045}, "isotropic_a_MHz": {"HSE06": -13.2, "DD-PBE0": -13.3, "r²SCAN": -15.3, "PBEsol": -9.77}, "core's_part_of_a_in_HSE06_MHz": 7.29, "axial_b_MHz": {"HSE06": -8.76, "DD-PBE0": -8.69, "r²SCAN": -9.36, "PBEsol": -9.27}, "principal_values_in_HSE06_MHz": [-30.7, -4.46, -4.37], "axis_of_b_in_HSE06": "0.03 1.00 0.01", "quadrupole_coupling_eQVzz/h_MHz": {"HSE06": -1.07, "DD-PBE0": -1.07, "r²SCAN": -1.11, "PBEsol": -1.11}, "η_in_HSE06": 0.44}, {"nucleus": "¹⁷O", "count": 1, "place_Å": "1.81 0.77 1.94", "from_the_nearest_atom_with_the_most_spin_Å": 2.55, "neighbours": "4 Y at 2.24 to 2.32 Å and 1 H at 2.55 Å", "spin_on_each_atom": {"HSE06": 0.043, "DD-PBE0": 0.042, "r²SCAN": 0.046, "PBEsol": 0.05}, "spin_in_its_sphere_in_HSE06": {"s": 0.002, "p": 0.039}, "isotropic_a_MHz": {"HSE06": -11.6, "DD-PBE0": -11.7, "r²SCAN": -13.4, "PBEsol": -8.73}, "core's_part_of_a_in_HSE06_MHz": 6.31, "axial_b_MHz": {"HSE06": -7.63, "DD-PBE0": -7.57, "r²SCAN": -8.15, "PBEsol": -8.1}, "principal_values_in_HSE06_MHz": [-26.8, -3.97, -3.88], "axis_of_b_in_HSE06": "1.00 0.04 -0.03", "quadrupole_coupling_eQVzz/h_MHz": {"HSE06": -1.04, "DD-PBE0": -1.05, "r²SCAN": -1.09, "PBEsol": -1.06}, "η_in_HSE06": 0.12}, {"nucleus": "⁸⁹Y", "count": 1, "place_Å": "-1.91 2.28 3.37", "from_the_nearest_atom_with_the_most_spin_Å": 2.41, "neighbours": "6 O at 2.26 to 2.33 Å and 1 H at 2.41 Å", "spin_on_each_atom": {"HSE06": -0.004, "DD-PBE0": -0.004, "r²SCAN": -0.005, "PBEsol": -0.002}, "spin_in_its_sphere_in_HSE06": {"s": -0.002, "p": -0.004, "d": -0.004, "f": 0.003}, "isotropic_a_MHz": {"HSE06": 8.86, "DD-PBE0": 9.0, "r²SCAN": 8.6, "PBEsol": 6.12}, "axial_b_MHz": {"HSE06": -0.18, "DD-PBE0": -0.18, "r²SCAN": -0.09, "PBEsol": -0.15}, "principal_values_in_HSE06_MHz": [9.09, 8.99, 8.49], "axis_of_b_in_HSE06": "-0.61 0.42 0.67"}], "agreement_between_methods": {"about": "Each is against HSE06. The overlap is 1 − Σ|s − s′|/Σ(|s| + |s′|) over all atoms, and is 1 where their spins are the same. The counts and the mean are over the shells above that have a principal value of 5 MHz or more in HSE06, and the mean is of the changes' sizes, in the principal value whose axis lies nearest to that of HSE06's largest. DD-PBE0 has nearly HSE06's share of exact exchange in this host, so their agreement is little test.", "DD-PBE0": {"overlap_of_the_atoms'_spins": 0.99, "shells_with_the_same_sign_of_a": "8 of 8", "same_strongest_shell": true, "mean_change_in_the_largest_principal_value_percent": 1}, "r²SCAN": {"overlap_of_the_atoms'_spins": 0.96, "shells_with_the_same_sign_of_a": "8 of 8", "same_strongest_shell": true, "mean_change_in_the_largest_principal_value_percent": 9}, "PBEsol": {"overlap_of_the_atoms'_spins": 0.9, "shells_with_the_same_sign_of_a": "8 of 8", "same_strongest_shell": true, "mean_change_in_the_largest_principal_value_percent": 16}}, "host_crystal": {"space_group": "Ia-3", "primitive_cell_Å": ["5.3045 5.3045 5.3045", "5.3045 -5.3045 -5.3045", "-5.3045 5.3045 -5.3045"], "supercell_matrix": [[-1, 1, 0], [0, -1, 1], [1, 2, 1]], "nearest_image_Å": 15}, "run_times": ["a rough start in PBEsol or PBEsol+U, an HSE06 relaxation, and the couplings in HSE06 and then in the three other methods, in VASP (161 atoms): 6,275 s on 32 vCPUs (AMD EPYC)."]}